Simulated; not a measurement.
{"formula": "Hf2Pt9Ag", "space_group": "P4/mmm", "property": "optical response and colour of a metal", "method": {"name": "r²SCAN", "program": "dft", "known_error": "In our tests on 21 metals, its reflectance near 633 nm missed the measured one by 4 percentage points in the median, but by 19 to 28 in copper, TiN and AuAl₂, and in an earlier test by 38 in VN."}, "notes": ["The spectrum is that of independent particles, without local fields or spin–orbit coupling. The free electrons' damping isn't calculated, but taken as 0.1 eV. The transitions between bands are smeared by 0.1 eV, and their lifetimes, which would smooth peaks and dips, are left out.", "A reflectance is a flat surface's at normal incidence, and the colour is that of its mirror reflection in daylight. They and ε are means over polarisations. The film is free-standing and has that mean ε, and the sunlight is AM1.5G. The sphere is far smaller than the wavelength, and a value for a range is a mean over photon energy.", "The lowest plasmon is taken as the first energy at which ε₁ rises through zero with an ε₂ under 2, or under 5 if that zero is sharp."], "values": {"unscreened_plasma_energy_of_free_electrons_eV": 4.4, "least_unscreened_plasma_energy_over_polarisations_eV": 3.77, "polarisation_of_plasmon_and_onset": "across c", "lowest_plasmon_eV": null, "interband_onset_eV": null, "reflectance_percent": {"450 nm": 61, "550 nm": 62, "633 nm": 60, "650 nm": 59}, "permittivity_at_633_nm": {"ε1": 11, "ε2": 37}, "interband_ε2": {"0.5 eV": 41, "0.75 eV": 30, "1 eV": 28, "1.25 eV": 21, "1.5 eV": 25, "2 eV": 37, "3 eV": 16, "5 eV": 9.7}, "colour_CIELAB": {"L*": 83, "a*": -4, "b*": 1, "C*": 4}, "sunlight_absorbed_by_an_opaque_piece_percent": 40, "daylight_through_a_10_nm_film_percent": 11, "width_of_hyperbolic_range_eV": 0.0, "absorption_of_a_small_sphere_in_water_um2_per_um3": {"400 to 700 nm": 11, "700 to 1350 nm": 4.2}, "mean_interband_ε2_from_800_to_2500_nm": 28}, "structure": {"cell": {"a": 3.994, "c": 12}, "sites": [["Hf", "2g", 0, 0, 0.3283], ["Pt", "1c", 0.5, 0.5, 0], ["Pt", "2e", 0, 0.5, 0.5], ["Pt", "2h", 0.5, 0.5, 0.3351], ["Pt", "4i", 0, 0.5, 0.1696], ["Ag", "1a", 0, 0, 0]], "relaxed_in": "r²SCAN", "starting_structure": "a calculated one from the Alexandria database"}, "ground_state": {"method": "r²SCAN", "program": "dft", "energy_above_hull_meV_per_atom": 8, "magnetic_order": "none"}, "notes_on_the_results": {"notes": ["The free electrons' plasma energy is 4.40 eV (4.7 across c and 3.8 along c). The plasmon is given for light polarised across c, where the crystal conducts best. That polarisation's ε₁ first rises through zero at 1.12 eV, but with an ε₂ of 24 that is too damped to count as a plasmon. That polarisation has no plasmon up to 24 eV.", "Up to 8 eV, the mean ε₂ of the transitions between bands has a local peak of 37 at 2.2 eV. For light polarised across c, the ε₂ of the transitions between bands is already over 1 at 0.3 eV, the lowest energy that is looked at, so no onset is given.", "At 633 nm, depending on the polarisation, it reflects 59% across c and 62% along c, a contrast of 2 points by the unrounded values.", "The absorption of a small sphere of it in water has no strong, clear peak between 0.5 and 5 eV, but rises to 55 μm² per μm³ by 5 eV. The sphere's plasmon needs ε₁ near −3.5 and a small ε₂.", "From 0.64 eV to 0.97 eV, ε₁ is negative for one polarisation and positive for another, and that is the widest of several such stretches. But to count as hyperbolic it has to be larger in size than ε₂ in both, and no such range is 0.05 eV wide. Within that stretch it comes nearest at 0.80 eV, where ε is −18 + 31i across c and 13 + 41i along c."]}, "run_times": {"this_property": ["r²SCAN single point with independent-particle optics (12 atoms, 324 k-points, 162-point k-mesh for the optics, 231 bands, k·p interpolation between the k-points): 3.2 min on 4 vCPUs (AMD EPYC)."]}}